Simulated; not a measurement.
{"formula": "CsNaPtCl6", "space_group": "P312", "property": "band gap", "method": {"name": "HSE06, without phonons or spin–orbit coupling, but for the values that name the coupling", "program": "dft", "known_error": "We have no test on such crystals, and in our tests on nine compounds of Pd, Pt or Ir without moments, none an oxide, fluoride or chloride, HSE06 missed the measured gap by 0.3 eV on average, either way."}, "notes": ["If this gap lies between the filled and the empty d levels of Pt, excitations within that shell can absorb light far below it.", "HSE06's band edges were sought on its k-mesh, at points where the ground state's bands lie at or near their edges, and where its own levels pointed to a narrower gap. So a place that symmetry doesn't fix is usually taken from those bands, and is only rough.", "The change that spin–orbit coupling makes to the gap is from HSE06 made self-consistent with it.", "Coordinates of k are in the reciprocal axes of the conventional cell."], "values": {"band_gap_eV": 3.65, "gap_type": "indirect, but nearly direct", "valence_top_at": "M", "conduction_bottom_at": "near k = (0.67, −0.33, 0.08)", "least_direct_gap_eV": 3.67, "least_direct_gap_at": "near k = (0.67, −0.33, 0.08)", "band_gap_with_spin_orbit_eV": 3.52, "gap_type_with_spin_orbit": "direct, or nearly so", "least_direct_gap_with_spin_orbit_eV": 3.52}, "structure": {"cell": {"a": 6.681, "c": 7.488}, "sites": [["Cs", "1a", 0, 0, 0], ["Na", "1d", "1/3", "2/3", 0.5], ["Pt", "1f", "2/3", "1/3", 0.5], ["Cl", "6l", 0.3862, 0.0467, 0.6815]], "relaxed_in": "r²SCAN+rVV10", "starting_structure": "a calculated one from the Alexandria database"}, "ground_state": {"method": "r²SCAN+rVV10", "program": "dft", "energy_above_hull_meV_per_atom": 89, "band_gap_eV": 2.53, "band_gap_with_spin_orbit_eV": 2.37, "magnetic_order": "none"}, "run_times": {"this_property": ["HSE06 single point with band energies, 2 runs (9 atoms): 20 s (3×3×3 k-mesh, bands at 3 k-points) and 40 s (48 k-points, bands at 4 k-points) on 16 vCPUs (Intel Xeon).", "HSE06+SOC single point with band energies (9 atoms, 3×3×3 k-mesh, bands at 3 k-points): 3.9 min on 16 vCPUs (Intel Xeon).", "Together these used 78 vCPU-minutes."]}}